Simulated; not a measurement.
{"property": "how strain changes a hop's barrier", "host": "polar Hf0.5Zr0.5O2 with its cations ordered", "formula": "HfZrO4", "defect": "an interstitial K", "symbol": "K_i", "method": "Plane-wave PAW DFT, in a supercell of 144 sites with one k-point away from Γ, Gaussian smearing of 0.01 eV and no symmetry, at 0 K and without vibrations, dispersion or spin–orbit coupling. The starts are the lowest form and the highest saddle of the lowest path for long-range travel that a search with elastic bands had found in r²SCAN, without strain and with an older build. r²SCAN relaxed the atoms to 0.005 eV/Å without strain, and to 0.01 at each strain of the series. The saddle, to twice those forces, came from a minimum-mode search that tested its curvature and order once but not its ends, and was mostly followed by relaxations across that mode and our own Newton steps along it. HSE06 and PBEsol each moved the atoms again, without strain. Each method has its own lattice and elastic constants, and its cutoff's middle is 570 eV in r²SCAN, 510 eV in HSE06 and 510 eV in PBEsol. Each relaxed cell was searched for lower electronic states. A strained one starts from the unstrained structure and magnetic order, so another form may come lower under strain. Dipoles come from the stress less the perfect supercell's, averaged over the defect's own symmetry. Charged formation energies have Kumagai and Oba's correction, with r²SCAN's static permittivity and its slope in the strain. Their dipoles take the band edge's own slope, in place of the program's estimated offset. A barrier is a plain difference of energies.", "known_error": "This kind missed its check against measurements. The main methods missed five measured migration volumes, all small, by 93% of their mean size on average. Only one was in a host with a gap, germanium, where r²SCAN has the right sign but over twice the size. No saddle's anisotropy was checked. A migration volume can depend on the supercell's size, mostly in oxides and Ge. In r²SCAN a larger supercell changed 13 of 77 migration volumes by over 10% and 0.5 Å³, with a median of 19% among those. Ten of them were among the 32 in oxides, and two among the five in Ge.", "definitions": "Strain and stress are positive in tension. The conventional cell's a lies along x and its b in the plane of x and y, and tensors are listed as xx, yy, zz, yz, xz and xy. The elastic dipole is minus the formation energy's slope in the strain, with the atoms' chemical potentials fixed. The relaxation volume is that energy's slope in the pressure, where 1 Å³ is 6.24 meV/GPa. It's the crystal's change of volume at a fixed number of sites. An atom's listed neighbours are only its nearest, and may leave out bonds that are over about a tenth longer. A charged defect's values depend on where its electrons go, and have the Fermi level tied to the valence band's top unless they name the conduction band. Where a strain splits either edge, dipoles and slopes take its mean. The barrier is the saddle's energy over the lowest form's, which needn't lie beside it, and leaves out the defect's formation. The migration dipole is the saddle's less the mean over the lowest form's orientations, and a positive migration volume means that pressure raises the barrier. Under biaxial strain the crystal is a film on the named plane with a free face, and under uniaxial stress a bar along the named direction with free sides, both by linear elasticity.", "notes": ["Another form lay within 0.15 eV of the lowest, and could fall below it under strain.", "Another path's top lay within 0.15 eV of this saddle, and could come lower under strain.", "This charge needn't be the stable one at a given Fermi level.", "Without strain, one such path runs only along one line, or any equivalent one, and the search found none as low that spreads further."], "host_crystal": {"space_group": "Pc", "a_b_c_Å": {"r²SCAN": [5.265, 5.051, 5.078], "HSE06": [5.256, 5.046, 5.072], "PBEsol": [5.242, 5.034, 5.056]}, "β_in_r²SCAN_degrees": 90.2, "volume_per_atom_Å3": {"r²SCAN": 11.25, "HSE06": 11.21, "PBEsol": 11.12}, "bulk_modulus_GPa": {"r²SCAN": 214, "HSE06": 215, "PBEsol": 215}, "elastic_constants_in_r²SCAN_GPa": {"C11": 374, "C12": 143, "C13": 108, "C15": -1, "C22": 404, "C23": 130, "C25": 3, "C33": 395, "C35": 2, "C44": 92, "C46": -2, "C55": 89, "C66": 130}, "band_gap_eV": {"r²SCAN": 4.47, "HSE06": 5.63, "PBEsol": 3.93}, "gap_under_pressure_meV_per_GPa": {"r²SCAN": 13.0, "HSE06": 10.9, "PBEsol": 14.0}}, "lowest_form": {"charge": 1, "net_spin_μB": 0, "structure_in_r²SCAN": {"point_group_within_0.1_Å": "1", "in_words": "One K lies between the sites, with 4 O at 2.27 to 2.37 Å, 1 Hf at 2.51 Å, 4 O at 2.65 to 2.80 Å, 2 Zr at 2.65 to 2.67 Å and 2 Zr at 3.16 to 3.27 Å. One O lies between the sites, with 2 Hf at 2.07 to 2.12 Å, 1 Zr at 2.29 Å, 1 K at 2.37 Å and 1 O at 2.41 Å. A site of O, which in the perfect crystal has 3 neighbours at a mean 2.11 Å, is empty, with 1 Hf at 2.20 Å, 1 Hf at 2.36 Å and 1 Zr at 2.56 Å from its middle. The host's other largest moves are Hf by 0.63 Å, O by 0.52 Å, O by 0.47 Å and Zr by 0.41 Å.", "nearest_atoms_Å": ["O 0.07 -0.48 1.02", "K 0.04 0.76 -0.99", "Hf 1.09 1.31 1.22", "Hf -1.86 -1.32 0.81", "O -1.10 2.71 -0.74", "Zr 0.38 -1.30 3.14", "O 1.42 0.20 -2.75", "O -1.28 -0.34 -2.62", "O -1.54 -0.46 2.82", "O -2.58 0.39 -0.05", "Zr 0.55 -1.58 -2.14", "O 1.42 0.48 2.99", "O 1.75 2.70 -0.44", "O 2.48 0.33 -0.03", "Zr -2.35 1.47 -1.95", "O -0.58 2.34 -3.13", "Zr 0.45 3.80 -1.76", "Zr 3.14 1.38 -1.83"]}, "Bader_charges_and_volumes_in_r²SCAN": "K +0.71 e and 12.1 Å³; O -1.35 e and 11.5 Å³; the perfect host's Hf +2.73 e and 9.8 Å³; the perfect host's O -1.36 e and 12.0 Å³; the perfect host's Zr +2.70 e and 9.9 Å³", "elastic_dipole_eV": {"r²SCAN": [28.0, 20.2, 27.4, 7.2, 4.2, -0.1], "HSE06": [28.5, 20.3, 27.9, 7.8, 4.3, -0.1], "PBEsol": [26.0, 18.8, 25.6, 6.9, 3.5, 0.2]}, "relaxation_volume_Å3": {"r²SCAN": 19.0, "HSE06": 19.3, "PBEsol": 17.6}, "relaxation_volume_with_the_Fermi_level_at_the_conduction_band_Å3": {"r²SCAN": 21.1, "HSE06": 21.0, "PBEsol": 19.9}}, "saddle": {"charge": 1, "net_spin_μB": 0, "structure_in_r²SCAN": {"point_group_within_0.1_Å": "1", "in_words": "One K lies between the sites, with 6 O at 2.27 to 2.62 Å, 1 Hf at 2.46 Å, 1 Hf at 2.64 Å, 1 Zr at 2.81 Å and 1 Zr at 3.09 Å. One O lies between the sites, with 2 Zr at 2.05 to 2.14 Å, 1 K at 2.27 Å, 1 Hf at 2.30 Å and 1 O at 2.45 Å. A site of O, which in the perfect crystal has 3 neighbours at a mean 2.11 Å, is empty, with 1 Zr at 2.19 Å, 1 Zr at 2.56 Å and 1 Hf at 2.70 Å from its middle. The host's other largest moves are O by 0.86 Å, Zr by 0.69 Å, Hf by 0.68 Å and O by 0.66 Å.", "nearest_atoms_Å": ["O -0.20 0.06 1.10", "K 0.45 -0.05 -1.07", "Zr -1.17 -1.74 0.94", "Zr 1.84 0.71 1.25", "O 1.09 -0.58 -3.21", "Hf -0.76 0.93 3.15", "O 2.40 -0.79 -0.08", "O 0.23 2.35 -0.76", "O 1.18 0.11 3.13", "Hf -1.23 1.42 -2.10", "O -1.59 -0.51 -2.52", "O 0.48 -2.63 -0.57", "Hf 2.00 -1.98 -2.00"]}, "Bader_charges_and_volumes_in_r²SCAN": "K +0.72 e and 12.7 Å³; O -1.33 e and 11.7 Å³", "elastic_dipole_eV": {"r²SCAN": [24.7, 21.0, 36.7, -9.7, -0.5, -11.9], "HSE06": [25.2, 21.5, 37.5, -10.1, -0.3, -12.1], "PBEsol": [23.6, 20.3, 34.3, -9.8, -0.6, -11.5]}, "relaxation_volume_Å3": {"r²SCAN": 20.8, "HSE06": 21.1, "PBEsol": 19.8}, "relaxation_volume_with_the_Fermi_level_at_the_conduction_band_Å3": {"r²SCAN": 22.9, "HSE06": 22.9, "PBEsol": 22.0}}, "hop": {"largest_moves_between_its_ends": "K by (-2.1, -1.7, 0.6) Å, O by (-0.2, 0.2, 1.1) Å and O by (0.1, 0.6, 0.6) Å", "barrier_eV": {"r²SCAN": 1.65, "HSE06": 1.67, "PBEsol": 1.53}, "migration_dipole_eV": {"r²SCAN": [-3.3, 0.8, 9.3, -9.7, -4.7, -11.9], "HSE06": [-3.3, 1.2, 9.6, -10.1, -4.6, -12.1], "PBEsol": [-2.4, 1.4, 8.7, -9.8, -4.2, -11.5]}, "migration_volume_Å3": {"r²SCAN": 1.7, "HSE06": 1.8, "PBEsol": 2.1}, "slopes_of_the_barrier": {"meV_per_%_of_biaxial_strain": {"(0 0 1)": {"r²SCAN": 81, "HSE06": 76, "PBEsol": 67}}, "meV_per_%_of_strain_under_uniaxial_stress": {"[1 0 0]": {"r²SCAN": 53, "HSE06": 53, "PBEsol": 47}}}, "classical_rates_with_an_assumed_prefactor_of_1e13_per_s": {"at_400_°C": {"log10_of_hops_per_s": {"r²SCAN": 0.6, "HSE06": 0.5, "PBEsol": 1.6}, "factor_at_1_GPa_of_pressure": {"r²SCAN": 0.83, "HSE06": 0.82, "PBEsol": 0.8}, "range_of_the_methods_in_decades": 1.1}}}, "agreement_of_the_methods": "Each of the defect's volumes and slopes has 3 methods. Of the 7 that aren't close to zero, they agree on every sign, and their range is a median 8% of the largest size.", "series_in_r²SCAN": {"hydrostatic_pressure": {"volume_change_%": [-1.5, 0.0, 1.5], "pressure_GPa": [3.35, 0.0, -3.07], "lowest_form": {"mean_distance_from_K_to_its_4_nearest_O_Å": [2.312, 2.329, 2.345]}, "saddle": {"mean_distance_from_K_to_its_5_nearest_O_Å": [2.354, 2.37, 2.385]}, "barrier_eV": [1.685, 1.65, 1.615]}, "biaxial_strain_on_(0 0 1)": {"strain_%": [-2.0, -1.0, 0.0, 1.0, 2.0], "stress_GPa": [-10.07, -4.84, 0.0, 4.34, 8.03], "volume_change_per_unit_strain": 1.4, "lowest_form": {"mean_distance_from_K_to_its_4_nearest_O_Å": [2.306, 2.317, 2.329, 2.341, 2.355]}, "saddle": {"mean_distance_from_K_to_its_5_nearest_O_Å": [2.352, 2.36, 2.37, 2.379, 2.389]}, "barrier_eV": [1.517, 1.577, 1.65, 1.74, 1.849]}, "uniaxial_stress_along_[1 0 0]": {"strain_%": [-1.0, 0.0, 1.0], "stress_GPa": [-3.23, 0.0, 3.01], "volume_change_per_unit_strain": 0.53, "lowest_form": {"mean_distance_from_K_to_its_4_nearest_O_Å": [2.325, 2.329, 2.333]}, "saddle": {"mean_distance_from_K_to_its_5_nearest_O_Å": [2.367, 2.37, 2.373]}, "barrier_eV": [1.599, 1.65, 1.706]}}, "run_times": ["r²SCAN relaxation and search for lower states of the perfect supercell, in the DFT code (144 atoms): 185 s on 8 vCPUs (AMD EPYC).", "r²SCAN relaxation and search for lower states, in the DFT code (145 atoms): 318 s on 8 vCPUs (Intel Xeon).", "r²SCAN relaxations and searches for lower states under strain of the perfect supercell, in the DFT code, 3 runs (144 atoms): 378 to 863 s each on 8 vCPUs (AMD EPYC).", "r²SCAN relaxations and searches for lower states under strain, in the DFT code (145 atoms): 3,571 s on 8 vCPUs (Intel Xeon).", "r²SCAN saddle search and search for lower states, in the DFT code (145 atoms): 930 s on 8 vCPUs (AMD EPYC).", "r²SCAN saddle searches and searches for lower states under strain, in the DFT code (145 atoms): 3,379 s on 8 vCPUs (Intel Xeon).", "HSE06 relaxation and search for lower states of the perfect supercell, in the DFT code (144 atoms): 38 s on one H100.", "HSE06 relaxation and search for lower states, in the DFT code (145 atoms): 35 s on one H200.", "HSE06 saddle search and search for lower states, in the DFT code (145 atoms): 41 s on one H200.", "PBEsol relaxation and search for lower states of the perfect supercell, in the DFT code (144 atoms): 92 s on 8 vCPUs (AMD EPYC).", "PBEsol relaxation and search for lower states, in the DFT code (145 atoms): 205 s on 8 vCPUs (Intel Xeon).", "PBEsol saddle search and search for lower states, in the DFT code (145 atoms): 118 s on 8 vCPUs (AMD EPYC)."]}